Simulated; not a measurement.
{"formula": "Cu2ZnO4", "space_group": "I4_1/amd", "property": "Seebeck coefficient against doping and temperature", "of": {"carriers": "holes"}, "method": {"name": "Boltzmann equation at a constant relaxation time, on HSE06's bands with spin–orbit coupling", "program": "The DFT code and BoltzTraP2 26.3.1", "known_error": "In our tests on 16 doped crystals with gaps under 1 eV in r²SCAN, it missed 66 measured coefficients by 20 μV/K in the median, and nine in ten by under 70. Our tests had bands that were fitted to HSE06's levels at fewer k-points."}, "notes": ["Each mass is that of one parabolic band with as many holes and the same conductivity or Seebeck coefficient.", "The values without an axis are for grains of all orientations side by side.", "While one sign of carrier conducts, the coefficient depends on how the relaxation time changes with energy, and not on its length. The second set of values has scattering in proportion to the density of states, which in doped crystals missed measurements by more, nearly always falling short, and sometimes had the wrong sign.", "Doping only moves the Fermi level in the static crystal's bands, which is crude at 10²¹ per cm³. Phonon drag and polarons are left out, and whether the crystal can be so doped or so heated isn't calculated.", "The remaining notes are on the crystal's structure and ground state.", "The gap of an oxide of Zn, Cd, In or tetravalent Sn in r²SCAN is often half the real one."], "caution": "Some of these results are doubtful; see the notes after them.", "values": {"net_doping_per_cm3": [1e+18, 1e+19, 1e+20, 1e+21], "seebeck_coefficient_microvolt_per_K": {"300 K": [814, 615, 417, 218], "600 K": [859, 660, 462, 262], "900 K": [887, 688, 490, 291]}, "seebeck_coefficient_with_scattering_by_density_of_states_microvolt_per_K": {"300 K": [771, 573, 379, 204], "600 K": [851, 653, 454, 258], "900 K": [880, 681, 483, 284]}, "seebeck_coefficient_by_axis_microvolt_per_K": {"a": {"300 K": [802, 604, 406, 211], "600 K": [879, 680, 482, 286], "900 K": [922, 724, 526, 328]}, "c": {"300 K": [818, 619, 421, 220], "600 K": [852, 653, 455, 254], "900 K": [872, 673, 475, 275]}}, "conductivity_over_relaxation_time_1e18_per_ohm_m_s": {"300 K": [0.008, 0.08, 0.8, 7.9], "600 K": [0.0072, 0.072, 0.72, 7.1], "900 K": [0.0065, 0.065, 0.65, 6.4]}, "conductivity_over_relaxation_time_by_axis_1e18_per_ohm_m_s": {"a": {"300 K": [0.0031, 0.031, 0.3, 2.9], "600 K": [0.0028, 0.028, 0.28, 2.8], "900 K": [0.0029, 0.029, 0.29, 2.9]}, "c": {"300 K": [0.018, 0.18, 1.8, 18], "600 K": [0.016, 0.16, 1.6, 16], "900 K": [0.014, 0.14, 1.4, 13]}}, "fermi_level_below_the_valence_band_top_eV": {"300 K": [-0.17, -0.11, -0.05, 0.01], "600 K": [-0.4, -0.28, -0.16, -0.04], "900 K": [-0.65, -0.47, -0.29, -0.1]}, "conductivity_mass_in_electron_masses": {"300 K": [3.5, 3.5, 3.5, 3.6], "600 K": [3.9, 3.9, 3.9, 4.0], "900 K": [4.3, 4.3, 4.4, 4.4]}, "seebeck_mass_in_electron_masses": {"300 K": [12, 12, 12, 11], "600 K": [8.5, 8.5, 8.4, 8.1], "900 K": [7.0, 7.0, 7.0, 6.8]}, "highest_power_factor_over_relaxation_time_1e10_W_per_m_K2_s": {"300 K": 37, "600 K": 49, "900 K": 54}, "doping_at_that_power_factor_per_cm3": {"300 K": 1e+21, "600 K": 1e+21, "900 K": 1e+21}, "seebeck_coefficient_at_that_power_factor_microvolt_per_K": {"300 K": 218, "600 K": 262, "900 K": 291}, "gap_of_these_bands_eV": 2.26}, "structure": {"origin_choice": 2, "cell": {"a": 5.405, "c": 10.469}, "sites": [["Cu", "8c", 0, 0, 0], ["Zn", "4b", 0, 0.25, 0.375], ["O", "16h", 0, 0.0223, 0.7486]], "relaxed_in": "r²SCAN", "starting_structure": "a calculated one from the Materials Project"}, "ground_state": {"method": "r²SCAN", "program": "dft", "energy_above_hull_meV_per_atom": 36, "magnetic_order": "none"}, "notes_on_the_results": {"notes": ["HSE06's levels were calculated at every k-point. A rough fit to them, from r²SCAN's bands, served only to choose the first of those k-points.", "The bands have a gap of 2.26 eV, against a gap of 0.65 eV in r²SCAN with spin–orbit coupling.", "Within 0.3 eV of their top, the valence bands have maxima at Γ (one valley), at Γ (one valley, 0.07 eV lower) and at Γ (one valley, shared by 2 bands, 0.11 eV lower).", "The sums count the calculated bands' states within 1.2 eV of the band edges, with BoltzTraP2's limit on the Fermi function's argument (fd._FD_XMAX) set to 60. For the second set, our script finds the mean squared velocity at each energy in bins of 0.005 meV, on up to eight randomly shifted k-meshes.", "BoltzTraP2 interpolated the bands from 222 k-points that symmetry leaves distinct, and misses further points near the edges by about 1 meV. As a check, the sums were repeated with those further points in the interpolation, with other random shifts. That changes the given tables of Seebeck coefficients and conductivities by 1% or less, with a coefficient's size taken as at least 86 μV/K and at most 500.", "The highest power factor is sought among the dopings of 10¹⁷ to 10²¹ per cm³ that give the coefficient the carriers' own sign, and leave the Fermi level within 0.5 eV of the gap. At 300, 600 and 900 K it is still rising at one of those limits.", "The remaining notes are on the crystal's structure and ground state.", "The crystal lies 36 meV per atom above another structure of this formula, one from the Materials Project in space group Fd-3m."]}, "run_times": {"this_property": ["r²SCAN+SOC single point with band energies, 8 runs (14 atoms, 147 k-points): from 6 s (bands at 6 k-points) to 20 s (bands at 78 k-points) on 16 vCPUs, summing to 90 s.", "Gaussian-process model of a hybrid's correction to the bands, 4 runs: 1 to 3 s each on 4 vCPUs (AMD EPYC), summing to 8 s.", "HSE06+SOC single point with band energies, 3 runs (14 atoms, 3×3×3 k-mesh, light settings): from 44 s (bands at 12 k-points) to 57 s (bands at 18 k-points) on 16 vCPUs (AMD EPYC), summing to 2.5 min.", "HSE06+SOC single point with band energies, 4 runs (14 atoms, 3×3×3 k-mesh, light settings): from 5.5 min (bands at 2 k-points) to 15 min (bands at 92 k-points) on 16 vCPUs (Intel Xeon), summing to 44 min.", "BoltzTraP2, band interpolation and Boltzmann transport, 2 runs (14 atoms, 14 bands): 40 s (222 irreducible k-points) and 48 s (262 irreducible k-points) on 4 vCPUs (AMD EPYC).", "BoltzTraP2, band interpolation and search for valleys (14 atoms, 14 bands, 222 irreducible k-points): 15 s on 4 vCPUs (AMD EPYC).", "Together these used 13 vCPU-hours."]}}